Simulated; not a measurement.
{"formula": "RbSrFe2Br8", "space_group": "P1", "property": "electric field gradients and quadrupole couplings", "method": {"name": "r²SCAN+U+rVV10 (U = 2.5 eV on Fe)", "program": "dft", "known_error": "In our tests on 74 crystals, none a known magnet or with a U, 83 quadrupole couplings lay typically 10% from the measured ones, but small ones can be far off, and in four salts with nearly degenerate d orbitals Fe's Mössbauer splittings were mostly 1.6 to 3 times too large."}, "notes": ["The gradients are for atoms at rest. Vzz is the tensor's principal value of largest size. A coupling is the size of eQVzz/h, for the isotope's tabulated quadrupole moment Q (Stone, IAEA, INDC(NDS)-0833, 2021). A site's number counts its element's sites in the structure's order.", "The gradients are those of the magnetic state, whose order, uneven filling of the orbitals or slight distortion can give a site a gradient or an asymmetry that the structure's symmetry forbids. Where it makes a site's atoms differ, the largest is given. An NQR line leaves out the hyperfine field of that order, which would split it.", "The remaining notes are on the crystal's structure and ground state.", "In our tests on five chlorides and bromides, the gap in r²SCAN with a U was up to 1.5 eV too narrow.", "r²SCAN+U+rVV10 can choose the wrong magnetic order, or give one to a crystal that really has none.", "With a U, an order of the d orbitals can distort a crystal far more than it really does."], "caution": "Some of these results are doubtful; see the notes after them.", "structure": {"cell": {"a": 6.159, "b": 6.469, "c": 11.21, "alpha": 86.59, "beta": 86.35, "gamma": 65.02}, "sites": [["Rb", "1a", 0, 0, 0], ["Sr", "1a", 0.9294, 0.095, 0.4636], ["Fe", "1a", 0.2436, 0.3649, 0.2288], ["Fe", "1a", 0.624, 0.5868, 0.7195], ["Br", "1a", 0.1789, 0.7525, 0.2735], ["Br", "1a", 0.2375, 0.8899, 0.7015], ["Br", "1a", 0.3925, 0.243, 0.0293], ["Br", "1a", 0.4342, 0.1113, 0.4034], ["Br", "1a", 0.5923, 0.238, 0.7035], ["Br", "1a", 0.765, 0.6067, 0.9037], ["Br", "1a", 0.8257, 0.3922, 0.2388], ["Br", "1a", 0.8957, 0.5851, 0.5594]], "relaxed_in": "r²SCAN+U+rVV10 (U = 2.5 eV on Fe)", "starting_structure": "a calculated one from the Alexandria database"}, "values": {"sites": {"Rb": {"Vzz_1e21_V_per_m2": 1.5, "asymmetry": 0.87, "isotope": "87Rb", "quadrupole_coupling_size_MHz": 4.84, "highest_NQR_line_MHz": 2.71}, "Sr": {"Vzz_1e21_V_per_m2": 2.52, "asymmetry": 0.95, "isotope": "87Sr", "quadrupole_coupling_size_MHz": 18.6, "highest_NQR_line_MHz": 2.86}, "Fe1": {"Vzz_1e21_V_per_m2": 17.0, "asymmetry": 0.56}, "Fe2": {"Vzz_1e21_V_per_m2": -2.37, "asymmetry": 0.61}, "Br1": {"Vzz_1e21_V_per_m2": 17.1, "asymmetry": 0.61, "Vzz_axis": "towards a neighbouring Fe", "isotope": "79Br", "quadrupole_coupling_size_MHz": 128, "highest_NQR_line_MHz": 67.6}, "Br2": {"Vzz_1e21_V_per_m2": 22.1, "asymmetry": 0.31, "Vzz_axis": "towards a neighbouring Fe", "isotope": "79Br", "quadrupole_coupling_size_MHz": 165, "highest_NQR_line_MHz": 83.7}, "Br3": {"Vzz_1e21_V_per_m2": 16.8, "asymmetry": 0.03, "Vzz_axis": "towards a neighbouring Fe", "isotope": "79Br", "quadrupole_coupling_size_MHz": 125, "highest_NQR_line_MHz": 62.6}, "Br4": {"Vzz_1e21_V_per_m2": -14.1, "asymmetry": 0.92, "Vzz_axis": "at 89° to its shortest bond (to Fe)", "isotope": "79Br", "quadrupole_coupling_size_MHz": 105, "highest_NQR_line_MHz": 59.6}, "Br5": {"Vzz_1e21_V_per_m2": 20.4, "asymmetry": 0.3, "Vzz_axis": "towards a neighbouring Fe", "isotope": "79Br", "quadrupole_coupling_size_MHz": 153, "highest_NQR_line_MHz": 77.4}, "Br6": {"Vzz_1e21_V_per_m2": 21.1, "asymmetry": 0.08, "Vzz_axis": "towards a neighbouring Fe", "isotope": "79Br", "quadrupole_coupling_size_MHz": 157, "highest_NQR_line_MHz": 78.8}, "Br7": {"Vzz_1e21_V_per_m2": 14.1, "asymmetry": 0.71, "Vzz_axis": "towards a neighbouring Fe", "isotope": "79Br", "quadrupole_coupling_size_MHz": 105, "highest_NQR_line_MHz": 56.8}, "Br8": {"Vzz_1e21_V_per_m2": 19.8, "asymmetry": 0.64, "Vzz_axis": "towards a neighbouring Fe", "isotope": "79Br", "quadrupole_coupling_size_MHz": 148, "highest_NQR_line_MHz": 79.0}}}, "ground_state": {"method": "r²SCAN+U+rVV10", "program": "dft", "energy_above_hull_meV_per_atom": 54, "magnetic_order": "antiferromagnetic"}, "notes_on_the_results": {"notes": ["By Löwdin's projections, Br2's p orbital along the axis of Vzz holds 1.71 electrons, and the two across it 1.89 each on average; Br5's p orbital along the axis of Vzz holds 1.71 electrons, and the two across it 1.87 each on average; Br6's p orbital along the axis of Vzz holds 1.70 electrons, and the two across it 1.89 each on average. These counts move charge from anions to cations, so they compare only between sites with like neighbours, and to about 0.03 electron. In our tests an imbalance of under 0.2 electron followed the gradient poorly.", "Where the asymmetry is near 1, Vzz's sign and axis say little.", "The remaining notes are on the crystal's structure and ground state.", "The crystal's relaxation began in space group P-3 with 12 atoms in the primitive cell, and didn't keep that symmetry.", "The electrons with a U may settle in several states, and this is the lowest that a search found in this cell."]}, "run_times": {"this_property": ["r²SCAN+U+rVV10 single point with electric field gradients (24 atoms, 54 k-points, spin-polarised): 4.2 min on 16 vCPUs (Intel Xeon).", "r²SCAN+U+rVV10 single point (24 atoms, 54 k-points, spin-polarised): 4.2 min on 16 vCPUs (Intel Xeon).", "Together these used 2.3 vCPU-hours."]}}